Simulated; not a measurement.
{"formula": "Eu2H2BrCl", "space_group": "P4mm", "property": "effective masses", "method": {"name": "r²SCAN without spin–orbit coupling or phonons, as the bare bands' conductivity masses, averaged over each edge's carriers at 300 K", "program": "The DFT code and BoltzTraP2 26.3.1", "known_error": "We have no test on magnets or on bands as narrow as its holes', whose masses depend strongly on the functional, and whose real carriers often hop as small polarons."}, "notes": ["A carrier's mass is the harmonic mean over directions.", "The distance to the next band is the least at one k-point, among the states within 0.1 eV of the edge.", "A density-of-states mass is that of one band with both spins which would hold as many carriers.", "Spin–orbit coupling on its heavy atoms can change the masses markedly.", "The moments are held in their order, which a real crystal may have lost at 300 K. Another order, even of nearly the same energy, can halve or double a heavy mass.", "Values are capped at 50 mₑ. A heavier mass is only rough, and the interpolation's noise can make it far too light.", "r²SCAN puts europium's filled 4f states too high, so the holes here may be theirs where a real crystal's aren't.", "Coordinates of k are in the reciprocal axes of the conventional cell.", "The remaining notes are on the crystal's structure and ground state.", "r²SCAN can make the volume of a compound of divalent Eu 5% too small.", "r²SCAN puts europium's filled 4f states too high, so the real gap may be much wider than r²SCAN's.", "r²SCAN can choose the wrong magnetic order, or give one to a crystal that really has none."], "caution": "Some of these results are doubtful; see the notes after them.", "structure": {"cell": {"a": 4.062, "c": 7.192}, "sites": [["Eu", "1a", 0, 0, 0], ["Eu", "1b", 0.5, 0.5, 0.3803], ["H", "2c", 0.5, 0, 0.1949], ["Br", "1a", 0, 0, 0.5525], ["Cl", "1b", 0.5, 0.5, 0.8607]], "relaxed_in": "r²SCAN", "starting_structure": "a calculated one from the Open Quantum Materials Database"}, "values": {"electron_mass_mₑ": 0.63, "electron_masses_by_direction_mₑ": {"in the ab plane": 0.49, "along c": 1.4}, "electron_density_of_states_mass_mₑ": 0.43, "effective_density_of_conduction_states_at_300_K_per_cm3": 7.1e+18, "conduction_bottom_at": "Z", "distance_to_the_next_conduction_band_of_its_spin_eV": 1.03, "distance_to_the_conduction_bottom_of_the_other_spin_eV": 0.48, "hole_mass_mₑ": "over 50", "hole_masses_by_direction_mₑ": {"in the ab plane": "over 50", "along c": "over 50"}, "hole_density_of_states_mass_mₑ": 48, "effective_density_of_valence_states_at_300_K_per_cm3": 8.5e+21, "valence_top_at": "near k = (0.31, 0.04, 0)", "distance_to_the_next_valence_band_of_its_spin_eV": 0.0, "distance_to_the_valence_top_of_the_other_spin_eV": "over 3"}, "ground_state": {"method": "r²SCAN", "program": "dft", "energy_above_hull_meV_per_atom": 6, "magnetic_order": "ferromagnetic"}, "notes_on_the_results": {"notes": ["Holes, whose edge lies at a point near k = (0.31, 0.04, 0): 58 mₑ in the ab plane and 110 along c, with a harmonic mean of 69. Their density-of-states mass, that of one band with both spins which would hold as many carriers as all their valleys do, is 48.5 mₑ. At the edge's own wavevector, the next band of its spin lies 0.01 eV lower. Among the states within 0.1 eV of the edge, that vertical distance falls to zero. The other spin's edge lies about 3.22 eV lower.", "HSE06 puts the valence top near k = (0.2, 0.2, 0.33), so the holes' masses may differ from these.", "The gap of these bands, 0.60 eV, is well under HSE06's, 2.41, so their edges may be other states than the real ones, or have other shapes."]}, "run_times": {"this_property": ["r²SCAN single point with band energies, 3 runs (6 atoms, 864 k-points, spin-polarised): from 40 s (bands at 15 k-points) to 60 s (bands at 50 k-points) on 4 vCPUs (Intel Xeon), summing to 2.5 min.", "r²SCAN single point with band energies, 4 runs (6 atoms, 864 k-points, spin-polarised): from 11 s (bands at 106 k-points) to 31 s (bands at 320 k-points) on 16 vCPUs, summing to 80 s.", "BoltzTraP2, band interpolation and Boltzmann transport (6 atoms, 16 bands, 212 irreducible k-points): 18 s on 4 vCPUs (AMD EPYC).", "Together these used 32 vCPU-minutes."]}}